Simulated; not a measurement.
{"formula": "CrPSe3", "space_group": "P2_1/m", "property": "band gap", "method": {"name": "HSE06, without phonons or spin–orbit coupling", "program": "dft", "known_error": "In our tests on 44 magnetic insulators of 3d metals, HSE06 missed the measured gap, mostly an edge of absorption, by 0.7 eV on average, and was usually too wide."}, "notes": ["The least direct gap is taken within one spin.", "HSE06's band edges were sought on its k-mesh, at points where the ground state's bands lie at or near their edges, and where its own levels pointed to a narrower gap. So a place that symmetry doesn't fix is usually taken from those bands, and is only rough.", "HSE06 can open a false gap in a magnetic chalcogenide, pnictide or intermetallic compound of V, Cr, Fe, Co or Ni that is really a metal, or make a real gap far too wide: in one of our tests three times the measured one.", "Coordinates of k are in the reciprocal axes of the conventional cell.", "The remaining notes are on the crystal's structure and ground state.", "r²SCAN+rVV10 can choose the wrong magnetic order, or give one to a crystal that really has none."], "caution": "The crystal's structure or ground state is in some doubt; see the notes after the results.", "values": {"band_gap_eV": 0.92, "gap_type": "indirect", "valence_top_at": "near k = (0.25, 0, 0.16)", "conduction_bottom_at": "zone-boundary point k = (0.5, 0, −0.5)", "least_direct_gap_eV": 1.06, "least_direct_gap_at": "zone-boundary point k = (0.5, 0, 0)"}, "structure": {"cell": {"a": 6.174, "b": 11.258, "c": 6.991, "beta": 112.96}, "sites": [["Cr", "4f", 0.2444, 0.0841, 0.4721], ["P", "2e", 0.6266, 0.25, 0.2246], ["P", "2e", 0.7849, 0.25, 0.5721], ["Se", "2e", 0.0032, 0.25, 0.2186], ["Se", "2e", 0.4976, 0.25, 0.6914], ["Se", "4f", 0.0199, 0.0936, 0.7123], ["Se", "4f", 0.4761, 0.0445, 0.2539]], "relaxed_in": "r²SCAN+rVV10", "starting_structure": "a calculated one from the Materials Project"}, "ground_state": {"method": "r²SCAN+rVV10", "program": "dft", "energy_above_hull_meV_per_atom": 26, "band_gap_eV": 0.42, "magnetic_order": "ferromagnetic", "kind_of_order_is_decided_in_this_method": false}, "notes_on_the_results": {"notes": ["Both edges belong to the majority spin.", "The remaining notes are on the crystal's structure and ground state.", "The crystal's relaxation began in space group C2/m with 10 atoms in the primitive cell, and didn't keep that symmetry.", "The magnetic order is undecided, since an order that lay near or below parallel spins in rougher runs has no final run on this structure.", "The gap depends on the magnetic order: on the k-points of the final runs in r²SCAN+rVV10, an order with opposed spins at +18.7 meV per Cr has a gap about 0.5 eV wider than the given order's."]}, "run_times": {"this_property": ["HSE06 single point with band energies (20 atoms, 18 k-points, bands at 5 k-points, spin-polarised): 1.7 min on 16 vCPUs (AMD EPYC).", "PBEsol+U single point, 6 runs (20 atoms, 8 k-points, spin-polarised): 15 to 31 s each on 4 vCPUs, summing to 2.3 min.", "PBEsol+U search for the lowest filling of the orbitals (20 atoms, 8 k-points, spin-polarised, light settings): 12 s on 4 vCPUs (AMD EPYC).", "HSE06 single point with band energies (20 atoms, 18 k-points, bands at 5 k-points, spin-polarised): 12 min on 16 vCPUs (AMD EPYC).", "Together these used 3.8 vCPU-hours."]}}